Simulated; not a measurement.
{"formula": "Sr3Ti2O5F4", "space_group": "I4/mmm", "property": "band gap under pressure", "method": {"name": "r²SCAN, from cells of slightly less and more volume with the shape and atoms relaxed, at 0 K", "program": "dft", "known_error": "In our tests of r²SCAN on nine mostly stiff crystals without moments, the gap's dE/d ln V was on average 1.0 eV from the measured one and its dE/dP 7 meV per GPa, though a soft crystal's error per GPa can be many times that."}, "notes": ["The remaining notes are on the crystal's structure and ground state.", "The gap in r²SCAN is typically 20 to 30% too narrow, by our tests."], "caution": "Some of these results are doubtful; see the notes after them.", "values": {"gap_slope_with_pressure_meV_per_GPa": 17.1, "gap_slope_with_log_volume_eV": -1.94, "least_direct_gap_slope_with_log_volume_eV": -1.63, "hydrostatic_bulk_modulus_GPa": 113}, "structure": {"cell": {"a": 3.889, "c": 23.202}, "sites": [["Sr", "2a", 0, 0, 0], ["Sr", "4e", 0, 0, 0.186], ["Ti", "4e", 0, 0, 0.4174], ["O", "2b", 0, 0, 0.5], ["O", "8g", 0, 0.5, 0.0845], ["F", "4d", 0, 0.5, 0.25], ["F", "4e", 0, 0, 0.3329]], "relaxed_in": "r²SCAN", "starting_structure": "a calculated one from the Open Quantum Materials Database"}, "ground_state": {"method": "r²SCAN", "program": "dft", "energy_above_hull_meV_per_atom": 53, "band_gap_eV": 2.02, "magnetic_order": "none"}, "notes_on_the_results": {"notes": ["With 2% less and more volume (steps of 0.02 in ln V), and the shape and atoms relaxed, the pressure changes by +2.37 and −2.15 GPa, which is a bulk modulus of 113 GPa. Each 1% of volume changes a by 0.20% and c by 0.59%.", "The r²SCAN gap changes by +39 meV when squeezed and by −38 meV when stretched, so dE/d ln V is −1.94 eV and dE/dP is 17.1 meV per GPa.", "The least direct gap changes by +32 meV when squeezed and by −33 meV when stretched, so its dE/d ln V is −1.63 eV and its dE/dP is 14.4 meV per GPa.", "Its elastic constants didn't settle whether the structure is mechanically stable, and these results are for it with its symmetry kept."]}, "run_times": {"this_property": ["r²SCAN relaxation in a fixed cell, 5 runs (14 atoms, 256 k-points): from 8 s (2 steps) to 19 s (5 steps) on 16 vCPUs (AMD EPYC), summing to 63 s.", "r²SCAN single point with band energies, 3 runs (14 atoms, 49 k-points, bands at 29 k-points): 9 s each on 4 vCPUs (AMD EPYC), summing to 27 s.", "Together these used 19 vCPU-minutes."]}}